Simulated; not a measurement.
{"formula": "BaCu4Se3", "space_group": "Cmcm", "property": "dielectric response", "method": {"name": "r²SCAN perturbation theory, at 0 K", "program": "dft", "known_error": "In our tests against measurements, in r²SCAN, electronic permittivities were typically 5% off (81 crystals)."}, "notes": ["The remaining notes are on the crystal's structure and ground state.", "r²SCAN puts Cu's and Ag's filled d levels too high, so such a compound's gap is typically 0.6 to 1.1 eV too narrow, and can close."], "caution": "Some of these results are doubtful; see the notes after them.", "values": {"static_permittivity": null, "electronic_permittivity": null, "ionic_permittivity": null, "refractive_index": null, "principal_refractive_indices": null, "birefringence": null, "reflectance_below_the_gap": null, "electronic_polarisability_Å3_per_formula_unit": null, "static_permittivity_tensor": null, "electronic_permittivity_tensor": null, "born_charges_e": null, "infrared_active_frequencies_cm-1": null, "permittivity_that_each_adds": null, "other_optical_frequencies_cm-1": null, "highest_polar_longitudinal_frequency_cm-1": null}, "structure": {"cell": {"a": 4.099, "b": 15.113, "c": 10.338}, "sites": [["Ba", "4c", 0, 0.2416, 0.25], ["Cu", "8f", 0, 0.0008, 0.1237], ["Cu", "8f", 0, 0.4162, 0.5114], ["Se", "4c", 0, 0.5586, 0.25], ["Se", "8f", 0, 0.1515, 0.5525]], "relaxed_in": "r²SCAN", "starting_structure": "a guess, made by putting other elements into another crystal's structure, and relaxing or resizing it with learned potentials"}, "ground_state": {"method": "r²SCAN", "program": "dft", "energy_above_hull_meV_per_atom": 9, "magnetic_order": "none"}, "notes_on_the_results": {"notes": ["The numbers that follow are only as calculated, and are too unsure to count as results. In r²SCAN the gap is only 0.09 eV, under our limit of 0.1 eV, below which the response to a field may not be converged.", "Electronic permittivity ε∞, with the ions held: 11.11 along a, 8.72 along b and 12.38 along c, with a mean of 10.74. Well below the gap and above the vibrations, the mean gives a refractive index of 3.277, and the birefringence is 0.565. The least direct gap is only 0.33 eV in r²SCAN, whose gaps are usually too narrow, so the electronic permittivity and the figures that grow with it may be too large. In our tests r²SCAN's ε∞ was 7% above measurement in GaAs, but 29% in Cu₂O, whose band edge has d states.", "Born charges in e, as means over directions: Ba +3.17 (principal values +2.42, +3.40 and +3.70), Cu1 +0.98 (principal values +0.78, +0.91 and +1.26), Cu2 +0.98 (principal values +0.32, +1.22 and +1.41), Se1 −2.39 (principal values −3.11, −2.51 and −1.54), Se2 −2.36 (principal values −3.21, −2.14 and −1.73).", "Static permittivity, with the ions free and the cell held: 18.8 along a, 15.7 along b and 56.7 along c, with a mean of 30.4. Of the 19.6 that the ions add to the mean permittivity, 11.8 comes from the vibration at 26 cm⁻¹ (kinetic energy 66% Cu, 21% Se and 13% Ba), 2.31 from that at 112 cm⁻¹ (65% Se and 27% Cu) and 1.75 from that at 96 cm⁻¹ (57% Ba, 23% Cu and 20% Se). The polar vibrations' mean frequency, weighted by what each adds and taken over inverse squares, is 33 cm⁻¹.", "Optical vibrations at Γ, without the longitudinal shift, run from 26 to 224 cm⁻¹, and number 45. The lowest optical vibration's kinetic energy is 66% Cu, 21% Se and 13% Ba, and the highest one's 54% Cu and 46% Se. With the field that a long polar wave brings, the highest frequency in any direction is 231 cm⁻¹."]}, "run_times": {"this_property": ["r²SCAN DFPT Γ-point phonons, permittivity and Born charges with their ground state (16 atoms, 120 k-points, further k-points of its own for the field's response): 5.3 min on 16 vCPUs (Intel Xeon).", "r²SCAN DFPT Γ-point phonons with their ground state (16 atoms, 450 k-points): 4.6 min on 16 vCPUs (AMD EPYC).", "Together these used 2.6 vCPU-hours."]}}